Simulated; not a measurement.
{"what": "The least recoil energy that knocks F off a surface, as in sputtering and in the ion step of plasma atomic layer etching", "surface": "Si(100)-(2×1), with one Cl on each dimer atom, then modified (Cl replaced by F: 2 in the cell, or 1.7 per nm²)", "kick": "It's given to the F atom, along the outward normal.", "series": "Other records change the material, its ending, the modifier, its coverage, the kicked atoms or the angle.", "method": "Born–Oppenheimer molecular dynamics in plane-wave PAW DFT, with r²SCAN in VASP, a cutoff of 400 eV and no dipole correction. It has a shifted 2×2 mesh, Gaussian smearing of 0.08 eV, whose free energy it follows, and the PAW files Cl, F, H and Si.", "search": "The kicked atoms are given one common velocity, and the rest start still, at 0 K. Velocity Verlet moves them on VASP's forces, with no thermostat and a time step that keeps each move under about 0.1 Å. As bonds stretch, the electrons are solved again from spin-polarised starts, and a lower state is taken. A trial near the threshold then goes back to about where that state became the lower. The energy that it still gains is added to the outward motion of the kicked atoms and their ligands. A trial ends once the leading atom has turned back, or has come clear, with whatever it carries, by 2.5 Å more than the covalent radii's sum and at least 4 Å, or by 0.8 Å less once it's over the whole slab and pulled by under 0.2 eV/Å. One that does neither in 1.6 ps or 700 steps, or that nears the slab's next image, counts as not leaving. One that is clear counts as leaving if it has energy to spare. That is its kinetic energy along the normal, less the binding that remains and the numerical drift of the total energy, of which a hot molecule, or one with atoms that weren't kicked, is charged only its rise's share. The binding comes from the slab and the fragment calculated apart, each neutral and as it stands. Kicks are tried until one that takes it off and one that doesn't lie within 6%. That assumes that a stronger kick never does less, which can fail where the atom runs into others or can take them with it. Where that seemed likely, a weaker kick was tried too.", "limits": "This is one site and one direction, and counts only the first flight. What leaves is taken to be neutral, and the electrons stay in their lowest state that was found. Their total spin is free to change, which a real flight may be too quick for, and would then cost more. There are no vibrations, which would spread the threshold, and no spin–orbit coupling, which would lower it for a heavy open-shell atom. It isn't the ion energy at which sputtering begins, since an ion passes on only part of its energy, and that has to be turned outwards.", "check_against_measurements": "Three thresholds in r²SCAN were checked against electron-beam damage. A threshold's largest part is the energy to free an atom, which was checked by 24 elements' cohesive energies, without zero-point or spin–orbit terms. In r²SCAN those are a mean of 0.36 eV (6%) off, and the differences between elements 0.51 eV (25%), of which 94% have the right sign. The three thresholds meet the marks that were set beforehand, but those differences miss theirs, of 20%, so a comparison between elemental solids is rough. Its bonds to other elements weren't checked.", "slab": "Cl₆F₂H₁₆Si₅₆, over 118 Å². The slab was cut from the bulk crystal, with 7 atomic layers and an H-capped back. The lowest 2 layers and their H are held. The modified layer is the lowest, in r²SCAN+rVV10 in our DFT code, of those that learned potentials proposed after 4,982 trial structures. A plasma leaves a layer that is less ordered, and often thicker. Its lattice is r²SCAN+rVV10's, from our DFT code. Its free atoms were relaxed in r²SCAN in VASP, to a largest force of 0.03 eV/Å.", "threshold_in_r²SCAN": {"eV": 6.74, "between_eV": [6.53, 6.889], "found": "where the spare energy vanishes, by interpolation", "the_F_leaves_just_above_it_as": "F", "ratio_to_the_frozen_removal_energy": 1.17}, "the_kicked_atoms": {"about": "In r²SCAN, before the kick. Bonds are judged by distance, up to 1.25 times the covalent radii's sum, but none is counted between a compound's cations, and only one for an H on a non-metal. Bader's charges scatter by about 0.1 e between like atoms, and divide a bond between the host's own atoms unreliably.", "kicked_mass_Da": 19.0, "depth_of_the_F_under_the_highest_atom_Å": 0.44, "bonds_to_the_rest_Å": {"F–Si": [1.61]}, "Bader_charges_e": {"the_kicked_F": -0.85, "mean_of_the_atoms_that_hold_it": {"Si": 0.83}}, "the_slab's_gap_on_these_k_points_eV": 1.52}, "frozen_removal_energy": {"about": "The energy to take the kicked atoms far away with every atom frozen, theirs and the slab's, as single points on the r²SCAN structure. The slab and the free atoms are each neutral, and each the lowest that a few starting spins led to. The other methods start from r²SCAN's electronic states, and only rVV10 has long-range dispersion. Nothing relaxes, so it's more than a desorption energy.", "eV": {"r²SCAN": 5.75, "r²SCAN+rVV10": 5.8, "PBEsol": 6.11, "RPBE": 5.52, "HSE06": 5.64}, "the_methods": "agree that it costs energy", "spread_eV": 0.59, "spread_%_of_r²SCAN's": 10.3, "moments_in_r²SCAN_μB": {"free F": 1, "the slab that is left": 1.0}}, "trials_in_r²SCAN": [{"kick_eV": 6.53, "outcome": "F comes clear, but would fall back", "after_fs": 88, "steps_calculated": 42, "highest_rise_Å": 2.97, "kinetic_energy_along_the_normal_eV": 0.23, "binding_that_remains_eV": 0.47, "spare_eV": -0.31, "gained_by_changes_of_spin_state_eV": 0.03, "drift_of_the_total_energy_%_of_the_kick": 0.9}, {"kick_eV": 6.889, "outcome": "F leaves", "after_fs": 74, "steps_calculated": 40, "highest_rise_Å": 3.13, "kinetic_energy_along_the_normal_eV": 0.69, "binding_that_remains_eV": 0.42, "spare_eV": 0.22, "gained_by_changes_of_spin_state_eV": 0.01, "drift_of_the_total_energy_%_of_the_kick": 0.7}, {"kick_eV": 8.357, "outcome": "F leaves", "after_fs": 43, "steps_calculated": 31, "highest_rise_Å": 2.75, "kinetic_energy_along_the_normal_eV": 2.5, "binding_that_remains_eV": 0.49, "spare_eV": 1.94, "gained_by_changes_of_spin_state_eV": 0.1, "drift_of_the_total_energy_%_of_the_kick": 0.7}], "the_slowest_flight_that_left": {"about": "In r²SCAN, after the kick of 6.889 eV. The rise, the kinetic energy and the pull are along the normal, for the centre of mass of the kicked atoms with any ligands that hung on them, less any that have broken away. Their moment is that within the PAW spheres, which hold only part of it.", "columns": ["fs", "rise_Å", "kinetic_energy_eV", "the_cell's_potential_energy_eV", "pull_back_eV_per_Å", "moment_μB"], "rows": [[6.74, 0.53, 5.21, 1.64, 4.05, 0.0], [14.89, 1.06, 3.27, 3.35, 3.12, 0.0], [25.29, 1.59, 1.91, 4.56, 1.97, 0.32], [36.22, 2.02, 1.26, 5.31, 1.16, 0.48], [52.19, 2.53, 0.86, 5.77, 0.46, 0.55], [70.47, 3.04, 0.7, 5.82, 0.21, 0.59]], "hardest_pull_eV_per_Å": 4.14, "at_a_rise_of_Å": 0.45, "as_F_comes_clear": {"angle_from_the_normal_deg": 18, "kinetic_energy_of_its_sideways_motion_eV": 0.07, "kinetic_energy_of_the_slab_eV": 0.34, "largest_move_of_an_atom_of_the_slab_Å": 0.42}}, "least_energy_of_a_particle_that_could_give_the_kick": {"about": "By the kinematics of one elastic head-on collision, from the r²SCAN threshold. They hold only for one direct hit from behind the atom, as by an electron that has crossed a thin foil, and aren't thresholds for a plasma's ions.", "an_ion_eV": {"He": 11.7, "Ne": 6.74, "Ar": 7.71, "Kr": 11.2, "Xe": 15.3}, "an_electron_keV": 55.3}, "tests_of_the_method": {"The frozen removal energy in r²SCAN on a Γ-centred 3×3 mesh": {"eV": 5.76, "difference_eV": 0.0, "difference_%": 0.0}}, "structure": {"about": "In Å, with atoms counted from 0.", "cell": [[10.872, 0.0, 0.0], [0.0, 10.872, 0.0], [0.0, 0.0, 24.9]], "symbols": ["Si", "Si", "Si", "Si", "Si", "Si", "Si", "Si", "Si", "Si", "Si", "Si", "Si", "Si", "Si", "Si", "H", "H", "H", "H", "H", "H", "H", "H", "H", "H", "H", "H", "H", "H", "H", "H", "Si", "Si", "Si", "Si", "Si", "Si", "Si", "Si", "Si", "Si", "Si", "Si", "Si", "Si", "Si", "Si", "Si", "Si", "Si", "Si", "Si", "Si", "Si", "Si", "Si", "Si", "Si", "Si", "Si", "Si", "Si", "Si", "Si", "Si", "Si", "Si", "Si", "Si", "Si", "Si", "Cl", "Cl", "Cl", "Cl", "Cl", "F", "Cl", "F"], "positions": [[5.436, 5.436, 2.927], [8.154, 8.154, 2.927], [5.436, 0.0, 2.927], [8.154, 2.718, 2.927], [0.0, 5.436, 2.927], [2.718, 8.154, 2.927], [0.0, 0.0, 2.927], [2.718, 2.718, 2.927], [9.513, 6.795, 4.286], [1.359, 9.513, 4.286], [9.513, 1.359, 4.286], [1.359, 4.077, 4.286], [4.077, 6.795, 4.286], [6.795, 9.513, 4.286], [4.077, 1.359, 4.286], [6.795, 4.077, 4.286], [4.63, 4.63, 2.004], [6.241, 6.241, 2.004], [7.348, 7.348, 2.004], [8.959, 8.959, 2.004], [4.632, 10.068, 2.0], [6.24, 0.804, 2.0], [7.35, 1.914, 2.0], [8.958, 3.522, 2.0], [0.804, 6.24, 2.0], [10.068, 4.632, 2.0], [3.522, 8.958, 2.0], [1.914, 7.35, 2.0], [0.805, 0.805, 2.004], [10.066, 10.066, 2.004], [1.913, 1.913, 2.004], [3.523, 3.523, 2.004], [8.177, 5.413, 5.642], [0.02, 8.132, 5.643], [8.131, 0.022, 5.642], [10.851, 2.738, 5.643], [1.358, 6.793, 7.074], [4.078, 9.514, 7.074], [1.358, 1.358, 6.926], [4.078, 4.078, 6.927], [0.0, 5.431, 8.472], [2.718, 8.153, 8.465], [-0.006, -0.001, 8.249], [2.718, 2.718, 8.247], [4.142, 6.733, 9.72], [6.857, 9.452, 9.725], [4.012, 1.427, 9.728], [6.731, 4.143, 9.735], [3.218, 4.943, 10.934], [5.94, 7.65, 10.93], [2.219, 0.492, 10.934], [4.928, 3.227, 10.944], [13.61, -0.021, 5.643], [5.457, 2.698, 5.643], [13.569, -5.415, 5.643], [16.288, -2.697, 5.643], [6.795, 1.362, 7.077], [9.512, 4.074, 7.077], [6.798, -4.077, 6.923], [9.509, -1.359, 6.923], [5.436, 0.004, 8.472], [8.154, 2.718, 8.479], [5.442, -5.434, 8.248], [8.154, -2.718, 8.248], [9.577, 1.292, 9.735], [12.295, 4.008, 9.728], [9.45, -4.016, 9.725], [12.166, -1.298, 9.719], [8.655, -0.509, 10.941], [11.381, 2.207, 10.944], [7.652, -4.927, 10.941], [10.368, -2.215, 10.93], [8.145, -0.055, 12.884], [2.722, 5.493, 12.854], [8.164, -5.383, 12.883], [2.717, -0.06, 12.852], [10.89, 2.701, 12.881], [5.548, 8.041, 12.443], [5.419, 2.733, 12.88], [10.761, -2.606, 12.442]], "held_atoms": [0, 1, 2, 3, 4, 5, 6, 7, 8, 9, 10, 11, 12, 13, 14, 15, 16, 17, 18, 19, 20, 21, 22, 23, 24, 25, 26, 27, 28, 29, 30, 31], "kicked_atoms": [77], "direction_of_the_kick": [0, 0, 1], "moves_of_over_0.2_Å_by_the_end_of_the_trial_at_6.889_eV": {"Si 44": [0.09, 0.11, 0.24], "Si 45": [-0.11, -0.09, 0.24], "Si 49": [-0.05, 0.04, 0.41], "F 77": [0.38, -0.37, 3.13]}}, "run_times": ["r²SCAN relaxation in VASP (80 atoms): 476 s on 32 vCPUs (AMD EPYC).", "single point in VASP (r²SCAN), 7 runs (79 to 80 atoms): 50 to 382 s each on 32 vCPUs (AMD EPYC, Intel Xeon).", "single points of a free atom or molecule in VASP, in several spin states (r²SCAN) (1 atoms): 45 s on 16 vCPUs (AMD EPYC).", "a leg of a r²SCAN trajectory in VASP, 6 runs (80 atoms): 1,174 to 4,745 s each on 32 vCPUs (AMD EPYC, Intel Xeon).", "single points in VASP (r²SCAN, r²SCAN+rVV10, PBEsol, RPBE), 2 runs (79 to 80 atoms): 249 to 372 s each on 32 vCPUs (AMD EPYC).", "single points of a free atom or molecule in VASP, in several spin states (r²SCAN, r²SCAN+rVV10, PBEsol, RPBE) (1 atoms): 59 s on 16 vCPUs (AMD EPYC).", "r²SCAN single point in VASP, with Bader's charges by critic2 (80 atoms): 187 s on 32 vCPUs (AMD EPYC).", "single points in VASP (r²SCAN, HSE06), 2 runs (79 to 80 atoms): 838 to 1,810 s each on 32 vCPUs (AMD EPYC).", "single points of a free atom or molecule in VASP, in several spin states (r²SCAN, HSE06) (1 atoms): 47 s on 16 vCPUs (AMD EPYC)."]}